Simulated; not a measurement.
{"material": "CuPd(110) on Sr-ended SrSnO₃(010) (orthorhombic perovskite structure)", "family": "metal films on oxides and halides", "design": {"metal": "CuPd(110)", "substrate": "SrSnO3(010):Sr"}, "interface": "CuPd(110) on Sr-ended SrSnO₃(010) (orthorhombic perovskite structure)", "metal_structure": "caesium chloride", "model": "A clean film on a clean face, at 0 K. It is strained to a common cell with at least six of its atoms to a layer, and never to a smaller one or a multiple of that, even where the two lattices match, so it usually meets the face at many different sites. The work of adhesion is the work to part them, or twice the metal's surface energy if that is less. The contact angle follows from it by the Young–Dupré equation.", "method": "r²SCAN+rVV10 with PAW at 450 eV, in the DFT code. The learned potential PET-MAD searched for the face's reconstruction and the film's placing, and DFT relaxed the lowest that it found, with the ceramic's lower half held and the film's outer layers rigid. There is no dipole correction. Each material's crystal and surface energy, and an insulator's band edges, were calculated once beforehand, and aren't among this design's timed runs.", "check_against_measurements": {"summary": "The work of adhesion was compared with published wetting, mostly read at second hand (Harding 1970, Ogino 1973, Li 1992, Gladkikh 2015, and others). Nearly all is of liquid drops, whose works were divided by 0.78, the median ratio of the liquids' measured tensions to the calculated surface energies. On 46 pairs, changes were 0.73 J/m² off, against 0.84 for predicting none, but changes of substrate alone were no better than predicting none, and Fe, Co and Ni on silica came out about 1 J/m² too low. So the least change is supported only for a change of metal. A single contact angle, fitted to all pairs, does better, at 0.60. Pairs that reacted in the laboratory were left out, though some are allowed here, such as Ti on MgO. The angle was not scored, and the height and the barrier are unchecked. Three pairs that were found later, on Y₂O₃ and BaTiO₃, were missed by 0.4 to 0.6 J/m², and leave those figures nearly as they are. Only 16 of the listed crystals were compared, so the rest are unchecked, as are films of Sb, Bi and compounds.", "properties": {"work of adhesion": {"bar": "missed, with an error in a change of 0.73 J/m² where at most 0.45 was allowed, and 73% of signs right where 80% were needed", "least_change_taken_as_resolved": "0.8 J/m²"}}, "failed": {"a work of adhesion's change between two substrates": "an error in a change of 0.68 J/m², against a bar of 0.45 and 0.60 for predicting no change"}}, "warnings": ["This face's ending names its highest atoms, or an ionic crystal's highest cation, which needn't make up its whole outer plane.", "A barrier below about 1 eV may be no barrier at all, since r²SCAN's Fermi level stops near its own conduction edge, which lies up to 0.8 eV below HSE06's.", "The film is perfectly ordered, and none of its elements is let gather at a face. Its contact angle is only formal."], "work_of_adhesion_J_per_m2": 1.0, "work_to_part_J_per_m2": 1.0, "work_to_part_before_sides_relax_J_per_m2": 1.31, "work_to_part_by_PET_MAD_J_per_m2": 0.66, "given_back_as_sides_relax_J_per_m2": {"film": 0.26, "ceramic": 0.05}, "contact_angle_degrees": 119, "metal_surface_energy_J_per_m2": 1.95, "ceramic_surface_energy_mean_of_both_faces_J_per_m2": 1.5, "first_layer_above_highest_ceramic_atom_angstrom": 2.36, "first_layer_to_nearest_ceramic_atom": {"Cu–Sr": {"least_angstrom": 2.89, "mean_angstrom": 3.05, "film_atoms": 8, "film_atoms_near_the_least": 8, "near_means_within_angstrom": 0.35}, "Cu–O": {"least_angstrom": 2.04, "mean_angstrom": 2.74, "film_atoms": 8, "film_atoms_near_the_least": 4, "near_means_within_angstrom": 0.35}, "Cu–Sn": {"least_angstrom": 4.11, "mean_angstrom": 4.62, "film_atoms": 8, "film_atoms_near_the_least": 4, "near_means_within_angstrom": 0.35}, "Pd–Sr": {"least_angstrom": 2.94, "mean_angstrom": 3.15, "film_atoms": 8, "film_atoms_near_the_least": 8, "near_means_within_angstrom": 0.35}, "Pd–O": {"least_angstrom": 2.52, "mean_angstrom": 3.05, "film_atoms": 8, "film_atoms_near_the_least": 2, "near_means_within_angstrom": 0.35}, "Pd–Sn": {"least_angstrom": 4.45, "mean_angstrom": 4.83, "film_atoms": 8, "film_atoms_near_the_least": 2, "near_means_within_angstrom": 0.35}}, "in_the_top_angstrom_of_a_cell_of_the_bare_face": "2 O and 2 Sr", "area_angstrom2": 97.8, "film_principal_strains": [0.0198, -0.0369], "angle_as_laid_between_film_shortest_in_plane_bond_and_face_shortest_repeat_degrees": 33.7, "k_mesh": [5, 2, 1], "electron_barrier_with_HSE06_edges_eV": 0.82, "ceramic_HSE06_gap_on_its_mesh_eV": 3.64, "barrier_range_over_the_middle_atoms_eV": 0.4, "barrier_definition": "The bulk's HSE06 conduction edge, lined up on the electrostatic potential at the slab's middle atoms, less the slab's r²SCAN+rVV10 Fermi level. The range is the span of those atoms' line-ups. That span is between single sites of a thin, relaxed slab, and isn't the mean's error. In 173 test designs the innermost atoms alone moved the mean by at most about 0.25 eV.", "bulk_HSE06_and_r2SCAN_edges_seconds_on_16_CPUs": 79, "crystals": ["SrSnO₃ is indexed in Pnma, with a = 5.713 Å, b = 8.066 Å, c = 5.703 Å, as DFT relaxed it. It started from the Crystallography Open Database's entry 9014162, which PET-MAD relaxed first.", "CuPd is indexed in Pm-3m, with a = 2.966 Å, as DFT relaxed it. It started from the Crystallography Open Database's entry 9008813, which PET-MAD relaxed first."], "structure_relaxed_by_PET_MAD": {"cell_angstrom": [[0.0, 5.713, 0.0], [-17.11, 0.0, 0.0], [0.0, 0.0, 34.295]], "elements": ["Sr", "Sr", "Sr", "Sr", "Sr", "Sr", "O", "O", "O", "O", "O", "O", "O", "O", "O", "O", "O", "O", "Sn", "Sn", "Sn", "Sn", "Sn", "Sn", "O", "O", "O", "O", "O", "O", "Sr", "Sr", "Sr", "Sr", "Sr", "Sr", "O", "O", "O", "O", "O", "O", "O", "O", "O", "O", "O", "O", "Sn", "Sn", "Sn", "Sn", "Sn", "Sn", "O", "O", "O", "O", "O", "O", "Sr", "Sr", "Sr", "Sr", "Sr", "Sr", "O", "O", "O", "O", "O", "O", "O", "O", "O", "O", "O", "O", "Sn", "Sn", "Sn", "Sn", "Sn", "Sn", "O", "O", "O", "O", "O", "O", "Sr", "Sr", "Sr", "Sr", "Sr", "Sr", "O", "O", "O", "O", "O", "O", "O", "O", "O", "O", "O", "O", "Sn", "Sn", "Sn", "Sn", "Sn", "Sn", "O", "O", "O", "O", "O", "O", "Pd", "Pd", "Pd", "Pd", "Pd", "Pd", "Pd", "Pd", "Cu", "Cu", "Cu", "Cu", "Cu", "Cu", "Cu", "Cu", "Pd", "Pd", "Pd", "Pd", "Pd", "Pd", "Pd", "Pd", "Cu", "Cu", "Cu", "Cu", "Cu", "Cu", "Cu", "Cu", "Pd", "Pd", "Pd", "Pd", "Pd", "Pd", "Pd", "Pd", "Cu", "Cu", "Cu", "Cu", "Cu", "Cu", "Cu", "Cu", "Pd", "Pd", "Pd", "Pd", "Pd", "Pd", "Pd", "Pd", "Cu", "Cu", "Cu", "Cu", "Cu", "Cu", "Cu", "Cu"], "positions_angstrom": [[-8.502, 5.639, 19.733], [-2.857, 5.594, 19.662], [-14.137, 5.615, 19.729], [-11.405, 2.738, 19.663], [-5.756, 2.78, 19.733], [-0.126, 2.759, 19.729], [-8.425, 2.975, 19.988], [-2.663, 2.827, 19.922], [-13.886, 2.985, 19.976], [-5.834, 0.118, 19.984], [-0.376, 0.129, 19.976], [-11.599, -0.035, 19.923], [-9.78, 1.237, 18.08], [-4.083, 1.229, 17.988], [-15.515, 1.29, 18.196], [-10.177, 4.085, 17.989], [-4.48, 4.094, 18.078], [-15.854, 4.148, 18.196], [-8.573, 2.867, 17.879], [-2.866, 2.848, 17.867], [-14.274, 2.879, 17.902], [-11.394, 5.703, 17.868], [-5.688, 5.723, 17.878], [-17.097, 5.736, 17.901], [-7.329, 4.502, 17.739], [-1.604, 4.473, 17.674], [-13.034, 4.484, 17.605], [-6.932, 1.646, 17.742], [-1.225, 1.629, 17.607], [-12.657, 1.614, 17.679], [-8.544, 0.137, 15.815], [-2.844, 0.14, 15.807], [-14.229, 0.162, 15.813], [-5.716, 2.991, 15.815], [-0.03, 3.018, 15.813], [-11.416, 2.994, 15.809], [-8.851, 2.775, 15.846], [-3.193, 2.825, 15.837], [-14.628, 2.776, 15.868], [-11.067, 5.685, 15.838], [-5.408, 5.637, 15.845], [-16.74, 5.636, 15.867], [-6.927, 1.622, 14.089], [-1.23, 1.617, 14.108], [-12.647, 1.619, 14.1], [-7.333, 4.479, 14.09], [-1.613, 4.476, 14.1], [-13.03, 4.474, 14.109], [-11.416, -0.001, 13.804], [-5.713, -0.005, 13.801], [-0.0, 0.002, 13.813], [-8.545, 2.851, 13.8], [-2.843, 2.855, 13.803], [-14.258, 2.857, 13.812], [-10.186, 4.077, 13.576], [-4.48, 4.082, 13.557], [-15.884, 4.086, 13.556], [-9.779, 1.225, 13.556], [-4.073, 1.221, 13.573], [-15.484, 1.23, 13.554], [-8.586, 5.56, 11.784], [-2.883, 5.56, 11.784], [-14.289, 5.56, 11.784], [-11.375, 2.703, 11.784], [-5.672, 2.703, 11.784], [-17.078, 2.703, 11.784], [-8.171, 2.931, 11.784], [-2.467, 2.931, 11.784], [-13.874, 2.931, 11.784], [-6.088, 0.074, 11.784], [-0.384, 0.074, 11.784], [-11.791, 0.074, 11.784], [-9.791, 1.237, 10.038], [-4.088, 1.237, 10.038], [-15.494, 1.237, 10.038], [-10.172, 4.093, 10.038], [-4.469, 4.093, 10.038], [-15.875, 4.093, 10.038], [-8.551, 2.852, 9.778], [-2.848, 2.852, 9.778], [-14.254, 2.852, 9.778], [-11.411, 5.71, 9.778], [-5.708, 5.71, 9.778], [-0.005, 5.71, 9.778], [-7.317, 4.468, 9.465], [-1.613, 4.468, 9.465], [-13.02, 4.468, 9.465], [-6.943, 1.611, 9.466], [-1.24, 1.611, 9.466], [-12.646, 1.611, 9.466], [-8.513, 0.133, 7.699], [-2.81, 0.133, 7.699], [-14.216, 0.133, 7.699], [-5.745, 2.99, 7.7], [-0.042, 2.99, 7.7], [-11.449, 2.99, 7.7], [-8.916, 2.801, 7.757], [-3.213, 2.801, 7.757], [-14.619, 2.801, 7.757], [-11.046, 5.659, 7.757], [-5.343, 5.659, 7.757], [-16.749, 5.659, 7.757], [-7.003, 1.556, 5.961], [-1.3, 1.556, 5.961], [-12.706, 1.556, 5.961], [-7.255, 4.413, 5.962], [-1.552, 4.413, 5.962], [-12.959, 4.413, 5.962], [-11.356, 0.02, 5.772], [-5.652, 0.02, 5.772], [-17.059, 0.02, 5.772], [-8.606, 2.876, 5.772], [-2.902, 2.876, 5.772], [-14.309, 2.876, 5.772], [-10.206, 4.08, 5.502], [-4.503, 4.08, 5.502], [-15.909, 4.08, 5.502], [-9.755, 1.223, 5.5], [-4.052, 1.223, 5.5], [-15.458, 1.223, 5.5], [-19.966, 7.593, 22.228], [-15.724, 7.505, 22.523], [-11.386, 7.595, 22.536], [-24.197, 7.499, 22.548], [-19.982, 4.738, 22.536], [-15.643, 4.648, 22.523], [-11.401, 4.738, 22.223], [-24.28, 4.642, 22.548], [-22.204, 5.978, 21.882], [-17.751, 5.988, 21.942], [-13.515, 6.145, 22.541], [-9.292, 6.138, 22.526], [-22.073, 8.992, 22.525], [-17.849, 9.003, 22.543], [-13.615, 8.846, 21.943], [-9.163, 8.836, 21.886], [-22.122, 7.491, 24.513], [-17.816, 7.487, 24.511], [-13.531, 7.608, 24.542], [-9.301, 7.603, 24.538], [-22.086, 4.747, 24.537], [-17.856, 4.751, 24.544], [-13.572, 4.632, 24.513], [-9.266, 4.632, 24.508], [-19.973, 6.214, 24.52], [-15.649, 6.108, 24.605], [-11.422, 6.053, 24.535], [-24.298, 6.107, 24.62], [-19.97, 8.911, 24.536], [-15.746, 8.966, 24.605], [-11.419, 9.072, 24.519], [-24.206, 8.963, 24.619], [-19.926, 7.547, 26.697], [-15.648, 7.547, 26.697], [-11.371, 7.547, 26.697], [-24.203, 7.547, 26.697], [-19.926, 4.691, 26.697], [-15.648, 4.691, 26.697], [-11.371, 4.691, 26.697], [-24.203, 4.691, 26.697], [-22.064, 6.119, 26.697], [-17.787, 6.119, 26.697], [-13.51, 6.119, 26.697], [-9.232, 6.119, 26.697], [-22.064, 8.976, 26.697], [-17.787, 8.976, 26.697], [-13.51, 8.976, 26.697], [-9.232, 8.976, 26.697], [-22.064, 7.547, 28.794], [-17.787, 7.547, 28.794], [-13.51, 7.547, 28.794], [-9.232, 7.547, 28.794], [-22.064, 4.691, 28.794], [-17.787, 4.691, 28.794], [-13.51, 4.691, 28.794], [-9.232, 4.691, 28.794], [-19.926, 6.119, 28.794], [-15.648, 6.119, 28.794], [-11.371, 6.119, 28.794], [-24.203, 6.119, 28.794], [-19.926, 8.976, 28.794], [-15.648, 8.976, 28.794], [-11.371, 8.976, 28.794], [-24.203, 8.976, 28.794]]}, "structure_relaxed_by_DFT": {"cell_angstrom": [[0.0, 5.713, 0.0], [-17.11, 0.0, 0.0], [0.0, 0.0, 34.295]], "elements": ["Sr", "Sr", "Sr", "Sr", "Sr", "Sr", "O", "O", "O", "O", "O", "O", "O", "O", "O", "O", "O", "O", "Sn", "Sn", "Sn", "Sn", "Sn", "Sn", "O", "O", "O", "O", "O", "O", "Sr", "Sr", "Sr", "Sr", "Sr", "Sr", "O", "O", "O", "O", "O", "O", "O", "O", "O", "O", "O", "O", "Sn", "Sn", "Sn", "Sn", "Sn", "Sn", "O", "O", "O", "O", "O", "O", "Sr", "Sr", "Sr", "Sr", "Sr", "Sr", "O", "O", "O", "O", "O", "O", "O", "O", "O", "O", "O", "O", "Sn", "Sn", "Sn", "Sn", "Sn", "Sn", "O", "O", "O", "O", "O", "O", "Sr", "Sr", "Sr", "Sr", "Sr", "Sr", "O", "O", "O", "O", "O", "O", "O", "O", "O", "O", "O", "O", "Sn", "Sn", "Sn", "Sn", "Sn", "Sn", "O", "O", "O", "O", "O", "O", "Pd", "Pd", "Pd", "Pd", "Pd", "Pd", "Pd", "Pd", "Cu", "Cu", "Cu", "Cu", "Cu", "Cu", "Cu", "Cu", "Pd", "Pd", "Pd", "Pd", "Pd", "Pd", "Pd", "Pd", "Cu", "Cu", "Cu", "Cu", "Cu", "Cu", "Cu", "Cu", "Pd", "Pd", "Pd", "Pd", "Pd", "Pd", "Pd", "Pd", "Cu", "Cu", "Cu", "Cu", "Cu", "Cu", "Cu", "Cu", "Pd", "Pd", "Pd", "Pd", "Pd", "Pd", "Pd", "Pd", "Cu", "Cu", "Cu", "Cu", "Cu", "Cu", "Cu", "Cu"], "positions_angstrom": [[-8.499, 5.608, 19.738], [-2.865, 5.552, 19.675], [-14.151, 5.589, 19.727], [-11.395, 2.699, 19.674], [-5.762, 2.752, 19.739], [-0.107, 2.732, 19.727], [-8.415, 2.974, 19.951], [-2.62, 2.827, 19.872], [-13.875, 2.985, 19.929], [-5.846, 0.116, 19.952], [-0.385, 0.128, 19.929], [-11.639, -0.032, 19.871], [-9.763, 1.207, 18.057], [-4.06, 1.196, 17.972], [-15.498, 1.261, 18.148], [-10.198, 4.053, 17.97], [-4.497, 4.062, 18.057], [-15.871, 4.118, 18.147], [-8.572, 2.856, 17.876], [-2.86, 2.834, 17.848], [-14.263, 2.868, 17.887], [-11.399, 5.691, 17.847], [-5.687, 5.713, 17.876], [-17.106, 5.725, 17.887], [-7.334, 4.497, 17.689], [-1.612, 4.468, 17.62], [-13.038, 4.475, 17.549], [-6.925, 1.641, 17.69], [-1.221, 1.62, 17.549], [-12.649, 1.61, 17.622], [-8.532, 0.136, 15.821], [-2.842, 0.136, 15.806], [-14.235, 0.16, 15.812], [-5.727, 2.994, 15.821], [-0.024, 3.017, 15.813], [-11.416, 2.993, 15.806], [-8.858, 2.776, 15.832], [-3.209, 2.817, 15.818], [-14.63, 2.773, 15.845], [-11.051, 5.675, 15.818], [-5.401, 5.633, 15.833], [-16.738, 5.63, 15.845], [-6.928, 1.621, 14.075], [-1.232, 1.617, 14.091], [-12.646, 1.618, 14.08], [-7.33, 4.478, 14.075], [-1.613, 4.475, 14.081], [-13.026, 4.474, 14.091], [-11.412, -0.001, 13.802], [-5.712, -0.004, 13.802], [-0.001, 0.002, 13.811], [-8.547, 2.852, 13.802], [-2.846, 2.856, 13.802], [-14.258, 2.858, 13.811], [-10.178, 4.085, 13.547], [-4.472, 4.092, 13.534], [-15.876, 4.095, 13.533], [-9.787, 1.235, 13.534], [-4.081, 1.229, 13.547], [-15.492, 1.238, 13.533], [-8.586, 5.56, 11.784], [-2.883, 5.56, 11.784], [-14.289, 5.56, 11.784], [-11.375, 2.703, 11.784], [-5.672, 2.703, 11.784], [-17.078, 2.703, 11.784], [-8.171, 2.931, 11.784], [-2.467, 2.931, 11.784], [-13.874, 2.931, 11.784], [-6.088, 0.074, 11.784], [-0.384, 0.074, 11.784], [-11.791, 0.074, 11.784], [-9.791, 1.237, 10.038], [-4.088, 1.237, 10.038], [-15.494, 1.237, 10.038], [-10.172, 4.093, 10.038], [-4.469, 4.093, 10.038], [-15.875, 4.093, 10.038], [-8.551, 2.852, 9.778], [-2.848, 2.852, 9.778], [-14.254, 2.852, 9.778], [-11.411, 5.71, 9.778], [-5.708, 5.71, 9.778], [-0.005, 5.71, 9.778], [-7.317, 4.468, 9.465], [-1.613, 4.468, 9.465], [-13.02, 4.468, 9.465], [-6.943, 1.611, 9.466], [-1.24, 1.611, 9.466], [-12.646, 1.611, 9.466], [-8.513, 0.133, 7.699], [-2.81, 0.133, 7.699], [-14.216, 0.133, 7.699], [-5.745, 2.99, 7.7], [-0.042, 2.99, 7.7], [-11.449, 2.99, 7.7], [-8.916, 2.801, 7.757], [-3.213, 2.801, 7.757], [-14.619, 2.801, 7.757], [-11.046, 5.659, 7.757], [-5.343, 5.659, 7.757], [-16.749, 5.659, 7.757], [-7.003, 1.556, 5.961], [-1.3, 1.556, 5.961], [-12.706, 1.556, 5.961], [-7.255, 4.413, 5.962], [-1.552, 4.413, 5.962], [-12.959, 4.413, 5.962], [-11.356, 0.02, 5.772], [-5.652, 0.02, 5.772], [-17.059, 0.02, 5.772], [-8.606, 2.876, 5.772], [-2.902, 2.876, 5.772], [-14.309, 2.876, 5.772], [-10.206, 4.08, 5.502], [-4.503, 4.08, 5.502], [-15.909, 4.08, 5.502], [-9.755, 1.223, 5.5], [-4.052, 1.223, 5.5], [-15.458, 1.223, 5.5], [-19.974, 7.59, 22.192], [-15.739, 7.5, 22.443], [-11.391, 7.581, 22.5], [-24.195, 7.496, 22.469], [-19.981, 4.725, 22.501], [-15.632, 4.643, 22.443], [-11.397, 4.733, 22.194], [-24.286, 4.64, 22.469], [-22.195, 5.972, 21.934], [-17.758, 5.961, 21.948], [-13.519, 6.158, 22.494], [-9.29, 6.15, 22.481], [-22.081, 9.006, 22.482], [-17.852, 9.015, 22.493], [-13.613, 8.817, 21.947], [-9.177, 8.829, 21.936], [-22.117, 7.492, 24.438], [-17.805, 7.492, 24.44], [-13.525, 7.604, 24.478], [-9.292, 7.599, 24.477], [-22.079, 4.742, 24.478], [-17.846, 4.748, 24.478], [-13.567, 4.634, 24.44], [-9.256, 4.636, 24.438], [-19.964, 6.216, 24.464], [-15.642, 6.108, 24.527], [-11.413, 6.043, 24.479], [-24.286, 6.106, 24.543], [-19.962, 8.899, 24.478], [-15.733, 8.964, 24.528], [-11.41, 9.072, 24.464], [-24.199, 8.963, 24.542], [-19.928, 7.546, 26.615], [-15.651, 7.546, 26.615], [-11.374, 7.546, 26.615], [-24.206, 7.546, 26.615], [-19.928, 4.689, 26.615], [-15.651, 4.689, 26.615], [-11.374, 4.689, 26.615], [-24.206, 4.689, 26.615], [-22.067, 6.118, 26.615], [-17.79, 6.118, 26.615], [-13.512, 6.118, 26.615], [-9.235, 6.118, 26.615], [-22.067, 8.974, 26.615], [-17.79, 8.974, 26.615], [-13.512, 8.974, 26.615], [-9.235, 8.974, 26.615], [-22.067, 7.546, 28.712], [-17.79, 7.546, 28.712], [-13.512, 7.546, 28.712], [-9.235, 7.546, 28.712], [-22.067, 4.689, 28.712], [-17.79, 4.689, 28.712], [-13.512, 4.689, 28.712], [-9.235, 4.689, 28.712], [-19.928, 6.118, 28.712], [-15.651, 6.118, 28.712], [-11.374, 6.118, 28.712], [-24.206, 6.118, 28.712], [-19.928, 8.974, 28.712], [-15.651, 8.974, 28.712], [-11.374, 8.974, 28.712], [-24.206, 8.974, 28.712]]}, "run_times": ["search of a film's placings with PET-MAD (184 atoms): 248 s on 16 vCPUs (AMD EPYC).", "r²SCAN+rVV10 relaxation of a slab, 5 runs (64 to 184 atoms): 120 to 945 s each on 16 vCPUs (AMD EPYC, Intel Xeon).", "r²SCAN+rVV10 levels of a slab (184 atoms): 502 s on 16 vCPUs (AMD EPYC)."]}